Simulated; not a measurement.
{"formula": "La2Mg12Ag5", "space_group": "R-3m", "property": "orbital make-up of the electronic states", "method": {"name": "r²SCAN, with Löwdin's projections of the states", "program": "our DFT code", "known_error": "In our tests on 61 crystals, our DFT code and VASP agreed within 0.05 eV on a centre and 1 point on a share nine times in ten, but another choice of orbitals often changes a share by 10 to 60% of itself, and typically moves a centre by 0.1 eV, or by 0.3 for an early metal's d and 0.7 for a metal's p."}, "notes": ["Our DFT code projects the states on free atoms' orbitals, made orthogonal by Löwdin's method, and our own script averages over energy, so counts and shares are approximate.", "A shell's centre is the mean energy of the middle 80% of its filled states, over all its element's atoms, and its marks are the means around their 10% and 90% points. Its count includes its share of the bonds, so a formally empty shell has one too.", "Energies are from the Fermi level, and states are counted down to −12 eV, or −17 for La 5d. A shell may have gaps between its marks, so its centre is a mean and needn't be a level. Weight in a distant band can pull a mark far out, and the centre too.", "Densities of states are of both spins, and are converged to about 5%, except beside narrow peaks and in dips. Those at the Fermi level are averaged over about 0.1 eV, so beside a steep edge they take in its tail.", "The d shell of La is wide enough to take in part of the neighbours' states, so its weight in the filled states and at the Fermi level can be too high.", "The f shell of La is empty in the free atom, so its count is mixed in from other states, and its weight in the filled states and at the Fermi level depends much on the projection."], "caution": "Some of these results are doubtful; see the notes after them.", "structure": {"cell": {"a": 9.99, "c": 14.69}, "sites": [["La", "6c", 0, 0, 0.3397], ["Mg", "18f", 0.2905, 0, 0], ["Mg", "18h", 0.1586, 0.8414, 0.182], ["Ag", "6c", 0, 0, 0.099], ["Ag", "9d", 0.5, 0, 0.5]], "relaxed_in": "r²SCAN", "starting_structure": "a calculated one from the Alexandria database"}, "values": {"filled_shells": {"La 5d": {"electrons_per_atom": 3.0, "centre_eV": -1.2, "lower_mark_eV": -3.7, "upper_mark_eV": -0.2}, "La 4f": {"electrons_per_atom": 0.1, "centre_eV": -0.88, "lower_mark_eV": -3.3, "upper_mark_eV": -0.1}, "Ag 4d": {"electrons_per_atom": 9.9, "centre_eV": -5.13, "lower_mark_eV": -5.7, "upper_mark_eV": -4.2}}, "states_at_the_fermi_level_per_eV_per_atom": 0.53, "mean_states_per_eV_per_atom_in_ranges_from_the_fermi_level": {"−1.5 to 0 eV": 0.48, "−0.3 to 0 eV": 0.51, "0 to 0.3 eV": 0.5, "0 to 1.5 eV": 0.42}, "shares_at_the_fermi_level_percent": {"La 5d": 34, "La 4f": 3, "Ag 4d": 2, "the rest": 62}, "states_at_the_fermi_level_per_eV_per_atom_of_its_element": {"La 5d": 1.73, "La 4f": 0.13, "Ag 4d": 0.034}}, "ground_state": {"method": "r²SCAN", "program": "our DFT code", "energy_above_hull_meV_per_atom": 28, "magnetic_order": "none"}, "notes_on_the_results": {"notes": ["Within 1.5 eV of the Fermi level the density of states, per eV and atom and averaged over about 0.1 eV, is highest (1.04) at the upper end of that range. Within 1.5 eV of the Fermi level it is lowest (0.34) at the lower end of that range.", "The rest of the states lies in shells that aren't named, such as most elements' outer s, or in no orbital, as between the atoms. At the Fermi level it is so large that the named shells are a poor description. Most metals' empty p shells aren't projected on, so their neighbours' counts and shares take in part of that weight."]}, "run_times": {"this_property": ["Our DFT code, r²SCAN single point with density of states (19 atoms, 5×5×5 k-mesh, 9×9×9 k-mesh for the density of states): 27 s on 16 vCPUs (AMD EPYC)."]}}